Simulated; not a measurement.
{"formula": "CaEuRh2Sn4", "space_group": "Amm2", "property": "Mössbauer parameters", "of": {"nucleus": "151Eu"}, "method": {"name": "r²SCAN", "program": "dft", "known_error": "In our tests its isomer shifts missed 26 measured ones by 1.3 mm/s on average, of a range of 14."}, "notes": ["The parameters are for atoms at rest. Velocities are for the γ ray of 21.54 keV. The coupling is eQVzz, for the ground level's tabulated quadrupole moment Q of +903 mb (Stone, IAEA, INDC(NDS)-0833, 2021).", "The isomer shift is against EuF₃, from the density at the nucleus by a straight line that is fitted to the measured shifts of 26 sites. It spreads the shifts of Eu(II) about half as widely again as they are measured. For Eu(III) it has held only in oxides and a fluoride. Beside Cl and Br, r²SCAN left that ion partly divalent, and its shift 4 mm/s too low. We haven't compared this nucleus's calculated couplings with measured ones.", "Spin–orbit coupling is left out, which can move the gradients at and beside Eu and Sn. In our tests it moved some heavy elements' by next to nothing, and Bi's in Bi₂Se₃ by over half.", "The gradients are those of the magnetic state, whose order, uneven filling of the orbitals or slight distortion can give a site a gradient or an asymmetry that the structure's symmetry forbids.", "In a metal, Eu that is really trivalent or of intermediate valence can come out too nearly divalent, with a shift that is several mm/s too low.", "Where the asymmetry is near 1, the signs and Vzz's axis say little.", "The remaining notes are on the crystal's structure and ground state.", "r²SCAN puts Eu's filled 4f levels too high, which narrows the gap of a compound of divalent Eu or closes it, and its volume can be 5% too small.", "r²SCAN can choose the wrong magnetic order in a metal."], "caution": "The crystal's structure or ground state is in some doubt; see the notes after the results.", "structure": {"cell": {"a": 7.462, "b": 4.388, "c": 11.095}, "sites": [["Ca", "2a", 0, 0, 0], ["Eu", "2b", 0.5, 0, 0.1299], ["Rh", "2a", 0, 0, 0.2747], ["Rh", "2b", 0.5, 0, 0.8552], ["Sn", "4c", 0.201, 0, 0.7134], ["Sn", "4c", 0.2969, 0, 0.4183]], "relaxed_in": "r²SCAN", "starting_structure": "a calculated one from the Open Quantum Materials Database"}, "values": {"sites": {"Eu": {"isomer_shift_mm_per_s": -8.7, "quadrupole_coupling_mm_per_s": -13.75, "Vzz_1e21_V_per_m2": -10.9, "asymmetry": 0.88, "Vzz_axis": "along c (towards a neighbouring Rh)"}}}, "ground_state": {"method": "r²SCAN", "program": "dft", "energy_above_hull_meV_per_atom": 1, "magnetic_order": "antiferromagnetic", "kind_of_order_is_decided_in_this_method": false}, "notes_on_the_results": {"notes": ["No hyperfine field is given, since in our tests at Eu and Gd its contact part was 3 to 8 times the whole measured field.", "The remaining notes are on the crystal's structure and ground state.", "The magnetic order is undecided, since the lowest states are too close to rank with confidence."]}, "run_times": {"this_property": ["r²SCAN single point with electric field gradients, 2 runs (16 atoms, spin-polarised): 5.9 min (280 k-points) and 9.3 min (576 k-points) on 16 vCPUs (Intel Xeon)."]}}